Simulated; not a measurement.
{"formula": "CdZnSe2", "space_group": "R3m", "property": "refractive index and optical absorption", "method": {"name": "r²SCAN+rVV10 by independent particles, moved to HSE06's gap, without excitons, local fields, phonons or spin–orbit coupling", "program": "dft", "known_error": "In our tests on 54 crystals with direct gaps over 1.2 eV, it missed the refractive index measured below the gap by 3% on average, while Abbe numbers were about a quarter too high, and absorption near the edge was often only half the measured."}, "notes": ["The onsets share the error of HSE06's gap. In our tests on 150 semiconductors to which it gave 1 to 4 eV, HSE06 missed the measured gap by 0.3 eV on average, and was up to about 1 eV too narrow in ionic ones.", "The remaining notes are on the crystal's structure and ground state.", "The gap in r²SCAN+rVV10 is typically 20 to 30% too narrow, by our tests."], "caution": "Some of these results are doubtful; see the notes after them.", "values": {"refractive_index_at_long_wavelengths": 2.49, "electronic_permittivity": 6.21, "refractive_index_at_589_nm": 2.73, "refractive_index_at_589_nm_by_polarisation": {"across c": 2.7, "along c": 2.81}, "birefringence_at_long_wavelengths": 0.03, "birefringence_at_589_nm": 0.108, "abbe_number": null, "onset_of_direct_absorption_at_1_per_μm_eV": 1.78, "onset_above_band_gap_eV": 0.06, "onset_of_direct_absorption_at_10_per_μm_eV": 3.25, "direct_absorption_at_589_nm_per_μm": 3.6, "efficiency_of_an_ideal_solar_cell_0.5_μm_thick_by_direct_absorption_percent": 25.8}, "structure": {"cell": {"a": 4.135, "c": 20.51}, "sites": [["Cd", "3a", 0, 0, 0], ["Zn", "3a", 0, 0, 0.4974], ["Se", "3a", 0, 0, 0.1282], ["Se", "3a", 0, 0, 0.6161]], "relaxed_in": "r²SCAN+rVV10", "starting_structure": "a calculated one from the Materials Project"}, "ground_state": {"method": "r²SCAN+rVV10", "program": "dft", "energy_above_hull_meV_per_atom": 27, "magnetic_order": "none"}, "notes_on_the_results": {"notes": ["Every transition is moved up by 0.54 eV, which makes the least direct gap 1.73 eV, as in HSE06. That is also its band gap.", "The transition across r²SCAN+rVV10's least direct gap, at Γ, is allowed: its Kane energy 2|p|²/m is 5.88 eV, as a mean over polarisations (8.8 across c and 0.00 along c). That is summed over the 2 transitions within about 0.03 eV of the lowest.", "Some polarisation reaches 1 per μm at 1.76 eV, and at 1.94 eV all of them do, a spread of 0.19 eV. By axis, it is first reached at 1.76 eV across c and 1.94 eV along c.", "Up to 9 eV, the mean ε₂, smoothed, has peaks of 13 at 6.2 eV and 8.2 at 7.8 eV.", "Light of 589 nm lies above the direct gap, so the index there is the real part of a complex one, which we haven't tested and which can change fast with the wavelength. The mean index doesn't rise from 656 nm to 486, where it is 2.74 and 2.73, so it has no Abbe number.", "Sunlight (AM1.5G) offers 21.7 mA/cm² above the band gap of 1.73 eV, of which a film 500 nm thick on a mirror, with no reflection at its front, absorbs 19.7. With only the radiative loss of a perfect absorber with that gap, a film's efficiency would be 25.8%.", "Spin–orbit coupling, which is left out, narrows the least direct gap by 0.14 eV, and may move the onsets by as much.", "The remaining notes are on the crystal's structure and ground state.", "Another structure of this formula, one built by analogy in space group I-42d, lies 23 meV per atom below the crystal."]}, "run_times": {"this_property": ["HSE06 single point (4 atoms, 196 k-points): 8 s on 16 vCPUs (AMD EPYC).", "r²SCAN+rVV10 single point with independent-particle optics, 2 runs (4 atoms, 196 k-points): 17 s (1 k-point for the optics, 7 empty bands) and 3.4 min (20 empty bands) on 4 vCPUs (AMD EPYC).", "Together these used 17 vCPU-minutes."]}}